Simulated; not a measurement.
{"formula": "Y2MgIr4Ge3", "space_group": "P-4m2", "property": "orbital make-up of the electronic states", "method": {"name": "r²SCAN, with Löwdin's projections of the states", "program": "our DFT code", "known_error": "In our tests on 61 crystals, our DFT code and VASP agreed within 0.05 eV on a centre and 1 point on a share nine times in ten, but another choice of orbitals often changes a share by 10 to 60% of itself, and typically moves a centre by 0.1 eV, or by 0.3 for an early metal's d and 0.7 for a metal's p."}, "notes": ["Our DFT code projects the states on free atoms' orbitals, made orthogonal by Löwdin's method, and our own script averages over energy, so counts and shares are approximate.", "A shell's centre is the mean energy of the middle 80% of its filled states, over all its element's atoms, and its marks are the means around their 10% and 90% points. Its count includes its share of the bonds, so a formally empty shell has one too.", "Energies are from the Fermi level, and states are counted down to −12 eV, or −17 for Y 4d, Ge 4s and Ge 4p. A shell may have gaps between its marks, so its centre is a mean and needn't be a level. Weight in a distant band can pull a mark far out, and the centre too.", "Densities of states are of both spins, and are converged to about 5%, except beside narrow peaks and in dips. Those at the Fermi level are averaged over about 0.1 eV, so beside a steep edge they take in its tail.", "The rest of the states lies in shells that aren't named, such as most elements' outer s, or in no orbital, as between the atoms. Most metals' empty p shells aren't projected on, so their neighbours' counts and shares take in part of that weight.", "The d shell of Y is wide enough to take in part of the neighbours' states, so its weight in the filled states and at the Fermi level can be too high.", "These states are calculated without spin–orbit coupling, which would split Ir 5d."], "structure": {"cell": {"a": 4.093, "c": 10.723}, "sites": [["Y", "2g", 0, 0.5, 0.2588], ["Mg", "1a", 0, 0, 0], ["Ir", "1c", 0.5, 0.5, 0.5], ["Ir", "1d", 0, 0, 0.5], ["Ir", "2g", 0, 0.5, 0.8532], ["Ge", "1b", 0.5, 0.5, 0], ["Ge", "2g", 0, 0.5, 0.6277]], "relaxed_in": "r²SCAN", "starting_structure": "a calculated one from the Alexandria database"}, "values": {"filled_shells": {"Y 4d": {"electrons_per_atom": 2.0, "centre_eV": -2.98, "lower_mark_eV": -7.6, "upper_mark_eV": -0.4}, "Ir 5d": {"electrons_per_atom": 8.2, "centre_eV": -2.97, "lower_mark_eV": -5.3, "upper_mark_eV": -1.3}, "Ge 4s": {"electrons_per_atom": 1.4, "centre_eV": -9.76, "lower_mark_eV": -11.0, "upper_mark_eV": -4.4}, "Ge 4p": {"electrons_per_atom": 3.0, "centre_eV": -4.23, "lower_mark_eV": -6.3, "upper_mark_eV": -1.1}}, "states_at_the_fermi_level_per_eV_per_atom": 0.5, "mean_states_per_eV_per_atom_in_ranges_from_the_fermi_level": {"−1.5 to 0 eV": 0.44, "−0.3 to 0 eV": 0.46, "0 to 0.3 eV": 0.59, "0 to 1.5 eV": 0.47}, "shares_at_the_fermi_level_percent": {"Ir 5d": 34, "Y 4d": 26, "Ge 4p": 24, "Ge 4s": 3, "the rest": 13}, "states_at_the_fermi_level_per_eV_per_atom_of_its_element": {"Y 4d": 0.64, "Ir 5d": 0.43, "Ge 4s": 0.047, "Ge 4p": 0.39}}, "ground_state": {"method": "r²SCAN", "program": "our DFT code", "energy_above_hull_meV_per_atom": 52, "magnetic_order": "none"}, "notes_on_the_results": {"notes": ["Within 1.5 eV of the Fermi level the density of states, per eV and atom and averaged over about 0.1 eV, is highest (0.80) at the lower end of that range. Within 1.5 eV of the Fermi level it is lowest (0.34) at +0.55 eV."]}, "run_times": {"this_property": ["Our DFT code, r²SCAN single point with density of states (10 atoms, 324 k-points, 1,536-point k-mesh for the density of states): 20 s on 16 vCPUs (AMD EPYC)."]}}